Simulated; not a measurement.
{"formula": "Ho2CF2", "space_group": "P-3m1", "property": "quasiparticle band gap", "method": {"name": "G₀W₀ from r²SCAN, without phonons or spin–orbit coupling", "program": "our DFT code", "known_error": "In our tests on six semiconductors with 4f electrons in the core, G₀W₀ from r²SCAN missed the measured optical gap by up to 0.5 eV, either way."}, "notes": ["The 4f electrons of Ho are held in the core, so this is the gap between the other bands, and any 4f level inside it is missed. There is no harder PAW file with that core, so every run has the usual one for Ho.", "Excitons absorb light below this gap: in our calculations on halides by 0.1 eV in a network with a narrow gap, as in PbI₂, and by 0.5 to 2.3 eV where the gap is wide or the complexes are separate, as in NaCl, LiF and Cs₂TiBr₆.", "Our DFT code gives the quasiparticle levels, and our own scripts extrapolate them in plane waves and k-points and interpolate them onto a denser mesh of k-points.", "The remaining notes are on the crystal's structure and ground state.", "Ho is calculated as trivalent, with its 4f electrons held in the core, so their moment and levels are left out. Its PAW file is pslibrary's, regenerated with an added f projector that was set by agreement with VASP."], "values": {"band_gap_eV": 2.22, "gap_type": "indirect", "valence_top_at": "A", "conduction_bottom_at": "M", "least_direct_gap_eV": 2.37, "least_direct_gap_at": "M", "numerical_error_eV": 0.06, "quasiparticle_weight_at_valence_top": 0.75, "quasiparticle_weight_at_conduction_bottom": 0.79, "gap_between_the_same_states_in_r²SCAN_eV": 1.42, "gap_between_the_same_states_with_bare_exchange_eV": 7.6}, "structure": {"cell": {"a": 3.633, "c": 6.25}, "sites": [["Ho", "2d", "1/3", "2/3", 0.2144], ["C", "1a", 0, 0, 0], ["F", "2d", "1/3", "2/3", 0.6125]], "relaxed_in": "r²SCAN", "starting_structure": "a calculated one from the Materials Project"}, "ground_state": {"method": "r²SCAN", "program": "our DFT code", "energy_above_hull_meV_per_atom": 0, "band_gap_eV": 1.42, "magnetic_order_without_4f_moments": "none"}, "notes_on_the_results": {"notes": ["On 243 k-points, with the screening and the empty bands cut off at 100 eV, G₀W₀'s gap is an unconverged 2.09 eV. Extrapolating the mesh, from 144 and 243 points, changes that by −0.01 eV. Extrapolating the basis, by runs with harder PAW files and cutoffs of up to 400 eV on a coarser mesh, and by a remainder that is fitted to higher cutoffs in small cells, changes it by +0.14 eV. The numerical error is about ±0.06 eV, mostly from the basis."]}, "run_times": {"this_property": ["Our DFT code, G₀W₀@r²SCAN quasiparticle energies with their ground state, 6 runs (5 atoms): from 4 s (9 k-points, 182 bands, 100 eV screening cutoff) to 23 s (9 k-points, 1,318 bands, 400 eV screening cutoff) on 4 vCPUs (Intel Xeon), summing to 83 s.", "Our DFT code, r²SCAN single point with band energies (5 atoms, 196 k-points, bands at 48 k-points): 5 s on 4 vCPUs (Intel Xeon).", "Together these used 5.9 vCPU-minutes."]}}